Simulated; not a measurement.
{"formula": "Mg2GeS4", "space_group": "Pnma", "property": "point defect", "of": {"defect": "F on S's site", "site": ["S", "8d", 0.167, 0.5179, 0.2492]}, "method": {"name": "HSE06 supercell at one k-point, with the atoms held where r²SCAN left them after a search in PBEsol, and corrected for its size", "program": "VASP 6.6.1, with our DFT code for the band gap and the permittivities, and pydefect 0.10.1 for the correction", "known_error": "Twenty donors' levels were 0.13 eV from measured ones on average, but the eight deeper than 0.1 eV were 0.3 off and the worst 1.2."}, "notes": ["Only the nearest neighbours are listed, so longer bonds may be left out.", "The remaining notes are on the crystal's structure and ground state.", "The gap in r²SCAN is typically 20 to 30% too narrow, by our tests."], "caution": "Some of these results are doubtful; see the notes after them.", "values": {"host_band_gap_eV": 3.5, "stable_charges": [1, -1], "further_charges_may_be_stable": true, "transition_levels": [{"charges": "+1/-1", "above_valence_band_eV": 2.06, "below_conduction_band_eV": 1.44}]}, "structure": {"cell": {"a": 12.83, "b": 7.463, "c": 6.024}, "sites": [["Mg", "4a", 0, 0, 0], ["Mg", "4c", 0.2307, 0.25, 0.4957], ["Ge", "4c", 0.4107, 0.25, 0.913], ["S", "4c", 0.0685, 0.25, 0.744], ["S", "4c", 0.4075, 0.25, 0.2763], ["S", "8d", 0.167, 0.5179, 0.2492]], "relaxed_in": "r²SCAN", "starting_structure": "a calculated one from the Materials Project"}, "ground_state": {"method": "r²SCAN", "program": "our DFT code", "energy_above_hull_meV_per_atom": 0, "magnetic_order": "none"}, "notes_on_the_results": {"notes": ["Charges from +1 to −1 were calculated, in a supercell of 56 atoms whose images lie 9.6 Å apart. There, at one mean-value k-point, away from Γ, VASP relaxed 15 defect structures with PBEsol, and then, with r²SCAN, the best at each charge that the defect held. A relaxation stops, often at its first step in the second functional, once it is predicted to gain under 4 meV more in the first or 8 meV in the second, and that gain is counted. One that runs out of steps may have up to 50 meV left. The size correction (after Kumagai and Oba) uses a static permittivity of 8.8 to 10.0 by axis. Of three sites it is on the one that is lowest at a charge of +1, by 0.02 and 0.12 eV in PBEsol. Its other charges were started only there, and on another site its levels may differ.", "VASP then ran HSE06 on three of the defect's structures and on the perfect cell, with the atoms held. Those are the states that were stable in r²SCAN or might become so, and the hybrid hasn't tested any other charge. The valence-band top is the perfect cell's highest level, moved by r²SCAN's step from its k-point to the true top, and the gap of 3.5 eV is HSE06's by our DFT code.", "As the Fermi level rises through the gap, the defect's charge goes from +1 to −1. (+1/−1) lies 2.06 eV above the valence-band top and 1.44 eV below the conduction-band bottom. It takes more than one electron at once, but there the charge 0 lies 0.08 eV higher, so near that a negative U isn't shown.", "Counting from the valence-band top, the study from r²SCAN's energies, in the same gap, has (+1/−1) at 2.04 eV.", "At a charge of +1, it has 1 Ge at 1.92 Å and 1 Mg at 2.27 Å, where S had 1 Ge at 2.23 Å and 3 Mg at 2.62 to 2.66 Å (of which 2 Mg are now 2.87 to 3.32 Å away), and lies 0.6 Å off the site. At a charge of −1, it has 2 Mg at 1.94 to 1.97 Å, where S had 1 Ge at 2.23 Å and 3 Mg at 2.62 to 2.66 Å (of which 1 Mg is now 3.80 Å away and 1 Ge is now 2.81 Å away), and lies 1.1 Å off the site.", "HSE06 often makes so wide a gap too narrow, by a few tenths of an eV or, in the widest, by over 2 eV, so levels may lie further from one edge or both than is given, and one just inside the true gap may be missed."]}, "run_times": {"this_property": ["Our DFT code, r²SCAN single point (28 atoms, 18 k-points): 12 s on 4 vCPUs (AMD EPYC).", "Our DFT code, HSE06 single point with band energies (28 atoms, 18 k-points, bands at 1 k-point): 98 s on 32 vCPUs (AMD EPYC).", "Our DFT code, r²SCAN single point with band energies (28 atoms, 32 k-points, bands at 4 k-points): 22 s on 4 vCPUs (AMD EPYC).", "Our DFT code, r²SCAN DFPT Γ-point phonons, permittivity and Born charges with their ground state (28 atoms, 36 k-points, further k-points of its own for the field's response): 2.9 min on 16 vCPUs (AMD EPYC).", "pydefect, finite-size charge corrections, 15 runs: 2 to 3 s each on 4 vCPUs (AMD EPYC), summing to 34 s.", "Its runs, timed or not, include those on the perfect crystal, and the semilocal search for the defect's structures."]}}